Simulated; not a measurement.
{"formula": "Sr3CoFe2O9", "space_group": "C2/m", "property": "plasma frequency and Fermi velocity", "method": {"name": "r²SCAN+U (U = 2.3 eV on Co and 2.5 eV on Fe)", "program": "The DFT code and BoltzTraP2 26.3.1", "known_error": "In our tests on 28 metals, its plasma frequencies missed the measured ones by 13% in the median and were mostly too high, most of all in the magnets Fe and FeSn, at 1.7 and 2.6 times the measured."}, "notes": ["BoltzTraP2 interpolated the bands from 2414 irreducible k-points. The sums over the Fermi surface are at 300 K, without spin–orbit coupling. The plasma frequency is Drude's, unscreened. All electrons are taken to have one mean free path λ, which isn't calculated. Correlations that make electrons heavier are left out.", "These figures depend on the U, and this method can leave a real Mott insulator metallic.", "These are the figures of the magnetic order that is given, and can change much with that order.", "The remaining notes are on the crystal's structure and ground state.", "r²SCAN+U can choose the wrong magnetic order, or give one to a crystal that really has none.", "With a U, an order of the d orbitals can distort a crystal far more than it really does."], "caution": "The crystal's structure or ground state is in some doubt; see the notes after the results.", "values": {"plasma_frequency_eV": 1.91, "rms_fermi_velocity_1e5_m_per_s": 4.5, "resistivity_times_mean_free_path_1e-16_ohm_m2": 65.6, "lowest_plasma_frequency_eV": 1.77, "highest_plasma_frequency_eV": 2.02, "resistivity_times_mean_free_path_along_best_axis_1e-16_ohm_m2": 57.2, "resistivity_times_mean_free_path_along_worst_axis_1e-16_ohm_m2": 78.3, "spin_polarisation_of_current_percent": 100}, "structure": {"cell": {"a": 9.408, "b": 5.467, "c": 6.664, "beta": 90.92}, "sites": [["Sr", "2a", 0, 0, 0], ["Sr", "4i", 0.3348, 0, 0.3335], ["Co", "2c", 0, 0, 0.5], ["Fe", "4i", 0.3336, 0, 0.8335], ["O", "2b", 0, 0.5, 0], ["O", "4e", 0.25, 0.25, 0], ["O", "4i", 0.1528, 0, 0.6656], ["O", "8j", 0.092, 0.2579, 0.331]], "relaxed_in": "r²SCAN+U (U = 2.3 eV on Co and 2.5 eV on Fe)", "starting_structure": "a calculated one from the Alexandria database"}, "ground_state": {"method": "r²SCAN+U", "program": "dft", "energy_above_hull_meV_per_atom": 21, "magnetic_order": "ferromagnetic"}, "notes_on_the_results": {"notes": ["The plasma frequency is 2.02 eV at 14° from [10−1], 1.93 along b and 1.77 at 6° from [101], with a root mean square of 1.91.", "The resistivity times λ is 57.2 × 10⁻¹⁶ Ω m² at 8° from [10−1], 64.8 along b and 78.3 at 11° from [101], with a harmonic mean of 65.6.", "The mean plasma frequency is 1.91 eV for the majority spin and 0.01 eV for the minority spin, which add in squares. In these sums the two spins have 0.08 and 0.00 states per eV and atom. With one relaxation time, the current's spin polarisation is 100%, in favour of the majority spin.", "The remaining notes are on the crystal's structure and ground state.", "The crystal's relaxation began in space group P-3m1 with 15 atoms in the primitive cell, and didn't keep that symmetry.", "The crystal comes out as a metal with its U, which suits insulators: a U favours moments, and an order of charges or orbitals that would open a gap can be missed."]}, "run_times": {"this_property": ["r²SCAN+U single point with band energies, 12 runs (15 atoms, 576 k-points, spin-polarised): from 41 s (bands at 134 k-points) to 67 s (bands at 423 k-points) on 16 vCPUs (AMD EPYC), summing to 11 min.", "BoltzTraP2, band interpolation and Boltzmann transport, 4 runs (15 atoms): from 5 s (8 bands, 134 irreducible k-points) to 29 s (9 bands, 2,414 irreducible k-points) on 4 vCPUs (Intel Xeon), summing to 46 s.", "Together these used 2.9 vCPU-hours."]}}